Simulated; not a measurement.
{"formula": "SrNiF6", "space_group": "R-3m", "property": "shifts of the vibrations at Γ with pressure", "method": {"name": "harmonic modes at Γ, from force constants by perturbation theory in r²SCAN+U, in cells with 2% less and more volume, with the shape and atoms relaxed", "program": "The DFT code, with our own scripts for the modes and their slopes", "known_error": "In our tests on 14 insulators without moments, half of 62 measured slopes, all under 10 cm⁻¹ per GPa, were met within 0.4, and nine in ten within 1.1."}, "notes": ["A Grüneisen parameter is −d ln ν/d ln V, and a slope is that times the frequency over the bulk modulus, both at zero pressure and 0 K.", "A line whose frequency is imaginary or zero is given no shift.", "In our tests, two codes' Grüneisen parameters differed by up to 0.15 for lines above 170 cm⁻¹, and mostly by up to 0.4 for those from 90 to 150, and none under 90 was compared. For a line near 90 cm⁻¹ that pressure softens fast, they were −5.9 and −4.4.", "Polar modes are taken at their transverse frequencies.", "A negative frequency is an imaginary one.", "The remaining notes are on the crystal's structure and ground state.", "In a compound of low-spin Fe, Co or Ni without moments, the gap in r²SCAN+U can be too wide as well as too narrow."], "caution": "Some of these results are doubtful; see the notes after them.", "values": {"highest_mode_slope_cm-1_per_GPa": null, "highest_mode_gruneisen_parameter": null, "least_gruneisen_parameter_of_modes_from_50_cm-1": null, "modes": [{"frequency_cm-1": -47, "symmetry": "A2g", "allowed_in": "neither Raman nor infrared", "gruneisen_parameter": null, "slope_cm-1_per_GPa": null, "kinetic_energy_and_motion": "F 100%; turns NiF₆ groups"}, {"frequency_cm-1": 97, "symmetry": "Eu", "allowed_in": "infrared", "gruneisen_parameter": null, "slope_cm-1_per_GPa": null, "kinetic_energy_and_motion": "Sr 66%, F 23%"}, {"frequency_cm-1": 154, "symmetry": "Eg", "allowed_in": "Raman", "gruneisen_parameter": null, "slope_cm-1_per_GPa": null, "kinetic_energy_and_motion": "F 100%; turns NiF₆ groups"}, {"frequency_cm-1": 160, "symmetry": "A2u", "allowed_in": "infrared", "gruneisen_parameter": null, "slope_cm-1_per_GPa": null, "kinetic_energy_and_motion": "Sr 66%, F 25%"}, {"frequency_cm-1": 279, "symmetry": "A1u", "allowed_in": "neither Raman nor infrared", "gruneisen_parameter": null, "slope_cm-1_per_GPa": null, "kinetic_energy_and_motion": "F 100%; bends NiF₆ groups"}, {"frequency_cm-1": 284, "symmetry": "Eu", "allowed_in": "infrared", "gruneisen_parameter": null, "slope_cm-1_per_GPa": null, "kinetic_energy_and_motion": "F 99%; bends NiF₆ groups"}, {"frequency_cm-1": 318, "symmetry": "Eg", "allowed_in": "Raman", "gruneisen_parameter": null, "slope_cm-1_per_GPa": null, "kinetic_energy_and_motion": "F 100%; bends NiF₆ groups"}, {"frequency_cm-1": 320, "symmetry": "A1g", "allowed_in": "Raman", "gruneisen_parameter": null, "slope_cm-1_per_GPa": null, "kinetic_energy_and_motion": "F 100%; bends NiF₆ groups"}, {"frequency_cm-1": 331, "symmetry": "Eu", "allowed_in": "infrared", "gruneisen_parameter": null, "slope_cm-1_per_GPa": null, "kinetic_energy_and_motion": "F 81%, Ni 19%; bends NiF₆ groups"}, {"frequency_cm-1": 380, "symmetry": "A2u", "allowed_in": "infrared", "gruneisen_parameter": null, "slope_cm-1_per_GPa": null, "kinetic_energy_and_motion": "F 84%, Ni 16%; bends NiF₆ groups"}, {"frequency_cm-1": 546, "symmetry": "Eg", "allowed_in": "Raman", "gruneisen_parameter": null, "slope_cm-1_per_GPa": null, "kinetic_energy_and_motion": "F 100%; stretches Ni–F antisymmetrically"}, {"frequency_cm-1": 603, "symmetry": "A1g", "allowed_in": "Raman", "gruneisen_parameter": null, "slope_cm-1_per_GPa": null, "kinetic_energy_and_motion": "F 100%; stretches Ni–F symmetrically"}, {"frequency_cm-1": 636, "symmetry": "A2u", "allowed_in": "infrared", "gruneisen_parameter": null, "slope_cm-1_per_GPa": null, "kinetic_energy_and_motion": "Ni 52%, F 48%; stretches Ni–F antisymmetrically"}, {"frequency_cm-1": 638, "symmetry": "Eu", "allowed_in": "infrared", "gruneisen_parameter": null, "slope_cm-1_per_GPa": null, "kinetic_energy_and_motion": "F 54%, Ni 46%; stretches Ni–F antisymmetrically"}], "bulk_modulus_GPa": 66, "percent_change_of_axes_for_1_percent_of_volume": {"a": 0.4, "c": 0.21}}, "structure": {"cell": {"a": 7.106, "c": 6.626}, "sites": [["Sr", "3a", 0, 0, 0], ["Ni", "3b", 0, 0, 0.5], ["F", "18h", 0.115, 0.885, 0.6615]], "relaxed_in": "r²SCAN+U (U = 2.4 eV on Ni)", "starting_structure": "a measured one from the Crystallography Open Database"}, "ground_state": {"method": "r²SCAN+U", "program": "dft", "energy_above_hull_meV_per_atom": 0, "magnetic_order": "none"}, "notes_on_the_results": {"notes": ["An imaginary frequency means that in r²SCAN+U the crystal would distort along that vibration. Moving the atoms along the vibration at 47i cm⁻¹ would lower the space group to R-3.", "No shift counts as a value, since the structure is unstable as calculated.", "Its harmonic spectrum, by frozen waves, has a mode of 47i cm⁻¹ at Γ, so the crystal may distort at 0 K, and all of this is for the undistorted structure."]}, "run_times": {"this_property": ["r²SCAN+U relaxation in a fixed cell, 5 runs (8 atoms, 432 k-points): from 9 s (1 step) to 15 s (3 steps) on 4 vCPUs (AMD EPYC), summing to 62 s.", "r²SCAN+U DFPT Γ-point phonons with their ground state, 3 runs (8 atoms, 160 k-points): 14 to 15 s each on 16 vCPUs (AMD EPYC), summing to 43 s.", "Together these used 16 vCPU-minutes."]}}